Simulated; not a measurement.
{"formula": "NaCu2F6", "space_group": "C2/m", "property": "relaxed structure and formation energy", "method": {"name": "r²SCAN", "program": "dft", "known_error": "On oxides and halides in our tests, it missed measured formation enthalpies by 0.07 eV per atom and volumes by 1% on average. Its competing phases and elements may have used any of our builds. Put on one zero, their energies agreed within 0.13 meV per atom in nine of ten, but about one magnetic run in fifty ended in another state."}, "notes": ["A learned potential took the relaxation's first steps, and DFT finished it. No distortion of lower symmetry was looked for, except any that an order of spins or orbitals brings, so the crystal may be unstable against one.", "The hull is built from a list of measured and predicted phases of these elements, in the same method. Most of those were relaxed by a learned potential and then loosely by DFT, which in a few left the potential's cell as it was.", "In our tests the cohesive energies of 22 transition metals missed by 0.4 eV per atom on average, and a compound carries its elements' errors in proportion.", "A label such as F1 counts that element's sites, in the structure's order.", "The formation energy is relative to bcc Na, fcc Cu and F₂ molecules.", "Our list of phases has no other structure of this formula, so none was compared.", "r²SCAN can choose the wrong magnetic order, or give one to a crystal that really has none."], "caution": "Some of these results are doubtful; see the notes after them.", "structure": {"cell": {"a": 5.039, "b": 9.109, "c": 4.82, "beta": 90.7}, "sites": [["Na", "2a", 0, 0, 0], ["Cu", "4h", 0, 0.3324, 0.5], ["F", "4i", 0.3591, 0, 0.7092], ["F", "8j", 0.188, 0.1804, 0.2806]], "relaxed_in": "r²SCAN", "before_relaxation": {"source": "a calculated one from the Alexandria database", "space_group": "C2/m", "cell": {"a": 5.066, "b": 9.296, "c": 4.922, "beta": 95.29}, "sites": [["Na", "2a", 0, 0, 0], ["Cu", "4h", 0, 0.3348, 0.5], ["F", "4i", 0.3733, 0, 0.7115], ["F", "8j", 0.167, 0.1822, 0.281]]}}, "values": {"formation_energy_eV_per_atom": -2.055, "energy_above_hull_meV_per_atom": 0, "cohesive_energy_eV_per_atom": 3.63, "band_gap_eV": 0.21, "gap_is_direct": false, "least_direct_gap_eV": 0.27, "density_g_per_cm3": 3.96, "volume_Å3_per_atom": 12.29, "magnetic_order": "ferromagnetic", "kind_of_order_is_decided_in_this_method": false, "net_moment_μB_per_formula_unit": 3.0, "dimensions_of_bonding": 3, "is_polar": false, "nearest_neighbours_Å": {"Cu–F": 1.89, "Na–F": 2.3}, "neighbours": {"Na": "6 F (2 at 2.30 and 4 at 2.32 Å) [NaF₆ octahedron]", "Cu": "6 F (2 at 1.89, 2 at 1.97 and 2 at 1.99 Å) [CuF₆ octahedron, angles 78 to 95°]", "F1": "2 Cu at 1.97 Å (102° apart) and 1 Na at 2.30 Å", "F2": "2 Cu at 1.89 and 1.99 Å (98° apart) and 1 Na at 2.32 Å"}, "shortest_distances_of_other_pairs_Å": {"Cu–Cu": 2.93, "Na–Cu": 3.79}, "lowest_mixture_of_other_formulas": [{"formula": "Na2Cu2F7", "space_group": "Imma", "share_of_atoms": 0.611, "formation_energy_eV_per_atom": -2.257, "structure_is_from": "Alexandria"}, {"formula": "CuF3", "space_group": "R-3c", "share_of_atoms": 0.222, "formation_energy_eV_per_atom": -1.662, "structure_is_from": "our own calculations"}, {"formula": "CuF2", "space_group": "P2_1/c", "share_of_atoms": 0.167, "formation_energy_eV_per_atom": -1.833, "structure_is_from": "the Materials Project"}], "energy_above_that_mixture_meV_per_atom": -1}, "notes_on_the_results": {"notes": ["Another state ties with parallel spins, which are shown by convention.", "Through its 6 F, Na shares corners with 12 Cu. Through its 6 F, Cu shares edges with 3 Cu, and corners with 6 Na.", "The relaxed crystal is itself among the listed phases, one from Alexandria.", "The magnetic order is undecided, since the lowest states are too close to rank with confidence.", "The gap depends on the order: in r²SCAN and on the same k-points, another state, with opposed spins and no net moment, has a gap that is 0.08 eV wider.", "The band gap is indirect, from the zone-boundary point k = (0, 0, 0.5) to the zone-boundary point k = (0.5, 0.5, −0.5). Both edges of the gap belong to the minority spin. The least direct gap within one spin lies at the zone-boundary point k = (0.5, 0.5, −0.5). Here k is in the reciprocal axes of the conventional cell.", "Without a U, the gap in r²SCAN of a compound with moments on an open d shell can be several times too narrow."]}, "run_times": {"relaxation_and_ground_state": ["The learned potential PET-MAD, first guess at the structure, which DFT may not use (9 atoms): 10 s on 4 vCPUs (AMD EPYC).", "r²SCAN single point, 16 runs: from 11 s (9 atoms, 5×5×5 k-mesh, light settings) to 25 s (9 atoms, 160 k-points, spin-polarised, light settings) on 4 vCPUs (Intel Xeon), summing to 4.9 min.", "r²SCAN single point, 10 runs (spin-polarised): from 5 s (18 atoms, 64 k-points, light settings) to 23 s (36 atoms, 40 k-points, light settings) on 16 vCPUs, summing to 1.9 min.", "r²SCAN relaxation, 4 runs (spin-polarised): from 7 s (9 atoms, 320 k-points, 2 steps) to 20 s (9 atoms, 180 k-points, 7 steps) on 16 vCPUs (Intel Xeon), summing to 50 s.", "r²SCAN single point with band energies, 2 runs (9 atoms, 320 k-points, spin-polarised): 11 s (bands at 295 k-points) and 16 s (bands at 12 k-points) on 16 vCPUs.", "Together these used 71 vCPU-minutes."]}}